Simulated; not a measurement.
{"formula": "Mg7In5", "space_group": "C2/m", "property": "electric field gradients and quadrupole couplings", "method": {"name": "r²SCAN", "program": "dft", "known_error": "In our tests on 74 crystals, 83 quadrupole couplings of various elements lay typically 10% from the measured ones, and within 25% four times in five, though small ones can be far off."}, "notes": ["The gradients are for atoms at rest. Vzz is the tensor's principal value of largest size. A coupling is the size of eQVzz/h, for the isotope's tabulated quadrupole moment Q (Stone, IAEA, INDC(NDS)-0833, 2021). A site's number counts its element's sites in the structure's order.", "Spin–orbit coupling is left out, which can move the gradients at and beside In. In our tests it moved some heavy elements' by next to nothing, and Bi's in Bi₂Se₃ by over half."], "caution": "Some of these results are doubtful; see the notes after them.", "structure": {"cell": {"a": 15.827, "b": 3.357, "c": 11.834, "beta": 118.24}, "sites": [["Mg", "2a", 0, 0, 0], ["Mg", "4i", 0.1455, 0, 0.7522], ["Mg", "4i", 0.1664, 0, 0.5038], ["Mg", "4i", 0.4729, 0, 0.7469], ["In", "2d", 0, 0.5, 0.5], ["In", "4i", 0.191, 0, 0.2576], ["In", "4i", 0.3383, 0, 0.0088]], "relaxed_in": "r²SCAN", "starting_structure": "a calculated one from the Alexandria database"}, "values": {"sites": {"Mg1": {"Vzz_1e21_V_per_m2": -0.25, "asymmetry": 0.42, "isotope": "25Mg", "quadrupole_coupling_size_MHz": 1.21, "highest_NQR_line_MHz": 0.352}, "Mg2": {"Vzz_1e21_V_per_m2": -0.18, "asymmetry": 0.1, "isotope": "25Mg", "quadrupole_coupling_size_MHz": 0.878, "highest_NQR_line_MHz": 0.263}, "Mg3": {"Vzz_1e21_V_per_m2": -0.28, "asymmetry": 0.04, "isotope": "25Mg", "quadrupole_coupling_size_MHz": 1.35, "highest_NQR_line_MHz": 0.404}, "Mg4": {"Vzz_1e21_V_per_m2": -0.18, "asymmetry": 0.24, "isotope": "25Mg", "quadrupole_coupling_size_MHz": 0.854, "highest_NQR_line_MHz": 0.253}, "In1": {"Vzz_1e21_V_per_m2": -6.75, "asymmetry": 0.8, "Vzz_axis": "at 35° to its shortest bond (to Mg)", "isotope": "115In", "quadrupole_coupling_size_MHz": 126, "highest_NQR_line_MHz": 19.9}, "In2": {"Vzz_1e21_V_per_m2": -7.62, "asymmetry": 0.78, "Vzz_axis": "at 37° to its shortest bond (to Mg)", "isotope": "115In", "quadrupole_coupling_size_MHz": 142, "highest_NQR_line_MHz": 22.5}, "In3": {"Vzz_1e21_V_per_m2": -7.93, "asymmetry": 0.57, "Vzz_axis": "at 23° to its shortest bond (to Mg)", "isotope": "115In", "quadrupole_coupling_size_MHz": 148, "highest_NQR_line_MHz": 24.0}}}, "ground_state": {"method": "r²SCAN", "program": "dft", "energy_above_hull_meV_per_atom": 46, "magnetic_order": "none"}, "notes_on_the_results": {"notes": ["By Löwdin's projections, In1's p orbital along the axis of Vzz holds 1.23 electrons, and the two across it 0.99 each on average; In2's p orbital along the axis of Vzz holds 1.21 electrons, and the two across it 0.89 each on average; In3's p orbital along the axis of Vzz holds 1.01 electrons, and the two across it 0.78 each on average. These counts move charge from anions to cations, so they compare only between sites with like neighbours, and to about 0.03 electron. In our tests such counts followed large changes of a gradient, but not always those of about 10%.", "At Mg1, Mg2, Mg3 and Mg4, a coarser mesh of k-points may change the gradient by up to a quarter, or by 0.04 × 10²¹ V/m² where it is small.", "Where the asymmetry is near 1, Vzz's sign and axis say little."]}, "run_times": {"this_property": ["r²SCAN single point with electric field gradients, 2 runs (12 atoms): 11 s (400 k-points) and 19 s (735 k-points) on 16 vCPUs (AMD EPYC).", "r²SCAN single point (12 atoms, 400 k-points): 17 s on 16 vCPUs (AMD EPYC).", "Together these used 13 vCPU-minutes."]}}